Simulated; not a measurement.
{"title": "A matched pair for the selective deposition of Ru: Ru(tmm)(CO)₃, with PhPO₃H₂ as the inhibitor, on TiN(100) and on SiO₂", "precursor": "Ru(tmm)(CO)₃ [tricarbonyl(trimethylenemethane)ruthenium]", "inhibitor": "PhPO₃H₂ [phenylphosphonic acid]", "series": ["Selective deposition: Ru(tmm)(CO)₃ [tricarbonyl(trimethylenemethane)ruthenium], after each inhibitor, on two surfaces. The first is bare TiN(100), and the second is amorphous SiO₂ with 4.1 OH per nm²"], "method": "Plane-wave PAW DFT, on periodic slabs. Learned potentials quenched any glass and proposed the poses and paths, and r²SCAN+rVV10 refined the lowest, so it gives the structures, bond lengths and charges. The other functionals' energies are single points on those structures, with hybrids only where the slab has a gap. A lower pose or path may exist, and only a few sorts of first reaction were searched. On a layer those were up to three sorts at what is left of the surface, and one attack on the inhibitor.", "known_errors": "Such calculations failed our test of whether they predict a measured selectivity. A kinetic rule, which we fixed beforehand, turned their energies into a call of growth on one surface, on the other, or with no selectivity. It was right for 22 of 50 published cases (44%), where always saying “no selectivity” is right for 25. Of the 25 selective cases it got 6 and had 3 backwards, and it called 9 of the other 25 selective. Where all the functionals agreed it was right for 19 of 38. On 24 further cases it got 11, as does that same guess. This tests the slabs, the energies and that rule together, and says nothing of any one energy's accuracy. The simpler comparisons of rates that are given here weren't tested themselves, and neither they nor the methods' agreement should be read as a forecast of whether or where a film grows. Each surface is one small, ideal patch, which is taken to stay as it is. A rate is that of the most reactive site that was found, however scarce, so a face with few such sites can seem as reactive as one with many. Steps, grain boundaries, dirt, later reactions, the precursor's decomposition in the gas and the growth of nuclei are left out, so a ratio of first steps' rates isn't a film's selectivity. This method's transition states missed our check against measurements: r²SCAN+rVV10 put 18 of 19, mostly of small molecules on silicon and metals, lower against the gas than experiments do, and was off by 0.38 eV on average (76% of their mean size, or 3.7 decades in a rate at 250 °C), and rev-vdW-DF2 by 0.30 eV (59%). A second check judged r²SCAN+rVV10's mean errors by pass marks that we fixed beforehand. Its measurements are mostly of small molecules, and its desorptions mostly of weakly bound ones, near 200 K. The 55 free-energy barriers to desorption from metals were 22% off, mostly too high, which passes, but is no better than guessing one value for all (rev-vdW-DF2 was 30% off, mostly too low, and misses). Without Au and Ag r²SCAN+rVV10's error is 32%, which would miss. The 31 on bare oxides and graphite were 18% off, which passes (rev-vdW-DF2 was 29% off, and misses). The 20 prefactors of desorption were 1.5 decades off, mostly too high, which only just passes, but is no better than guessing one value for all. The 16 free-energy barriers to a first reaction on metals were 26% off, mostly too low, which misses (rev-vdW-DF2 was 26% off, mostly too low, and misses). The 14 free-energy barriers to a layer's decomposition on metals were 51% off, mostly too high, which misses, and is no better than guessing one value for all (rev-vdW-DF2 was 50% off, and misses). The worst was four times too high, in a perfect layer that left its fragments no free site, and 3 more layers gave no value. The 10 chances that a precursor reacts at a collision were 4.2 decades off, too high in 8, which misses, and is no better than guessing one value for all (rev-vdW-DF2 was 4.0 decades off, too high in 8, and misses). About half of those references are our estimates from the dose that saturates a face, whereas the calculation is for its best site. The 12 chances that H₂ or CH₄ reacts at a collision with a metal were 1.6 decades off, too high in 12, which passes (rev-vdW-DF2 was 1.0 decades off, too high in 10, and passes). The 43 full layers' densities were 27% off, which misses. On metals the outcome was right for 42 of 43 molecules that react on heating, and 18 of 27 that leave whole, which misses. Another 5 of its slowest cases hadn't ended. No rate was checked for a precursor of Mo, Ru or Hf, on a native oxide, or for any precursor on a layer. The SiO₂ slab isn't in its lowest form. The values here count from the slab as it was prepared, unless they say otherwise.", "definitions": "Energies are electronic ones, in eV, with no zero-point term. A binding energy, a top and a reaction energy count from the surface and the molecule apart, and are negative where they lie lower. A reaction's top is its highest saddle, or what stands in for one, and its products may lie higher still. Its barrier is that top above the whole molecule's bound state, as it's given. No barrier was searched between that state and the gas or a path's start, so the desorption barrier is taken as the binding's size. A reaction's values are those of the site where its path was followed, and its product may lie lower at another. A table of the fastest reaction's rates takes each method's own fastest at each temperature. But on a layer each reaction's way in from the gas was followed too, and gives the top where it's the harder step. A layer's loss counts from the intact layer, with any co-reactant apart. It's that of one of the better-held molecules, so a weaker one may go sooner, and the last ones later. A method that has no value for it is given r²SCAN+rVV10's in the fates. Those and the uptakes are a freshly dosed layer's, before any co-reactant. A star marks what is bound to the surface, and ·H a molecule or ligand that has taken up a hydrogen.", "rates": {"about": "Rates are by transition-state theory, from each named method's energies on r²SCAN+rVV10's structures, with a value for each temperature. The spread is the range of the methods' logarithms. rev-vdW-DF2 and optB88-vdW are close kin, so their agreement shows little. Gases are ideal, with their translation, rigid rotation, symmetry number and spin. Calculated vibrations are r²SCAN+rVV10's harmonic ones, of the whole molecule and of the surface's light atoms that it engages. A small imaginary one counts as real, and any under 50 cm⁻¹ is raised to that. Estimated vibrations come from a rule of ours, which turns a gas's rigid motions into soft vibrations and is fitted to calculated ones, so their prefactors are only typical ones. On 919 calculated states, most of them outside that fit, it misses the free energy's thermal part by 12% on average (about 13-fold in a rate at 280 °C), and by far more with bulky ligands, so it's shifted to match a like calculated state where there is one. For a bulky precursor that is bonded or reacting on an insulator's layer, that shift instead comes from fits of ours to how tightly its structure is held, made on about 4,000 calculated states. With each face left out in turn, they miss those states' thermal part by 5% on average (about threefold in a rate at 250 °C). They're less sure in the most crowded states, and at a top that is no saddle. On a conductor's layer the same fits are used, and are less sure, since they were made on insulators. They're corrected there by half of their mean miss on the clean face, for that precursor or else for others. Every site is taken to cover 0.2 nm², to match the calculated one, to ignore its neighbours and to trap each molecule that strikes it while it's empty. Desorption follows from that by detailed balance. “At once” marks a constant over kT/h, about 10¹³ s⁻¹, where this theory fails and no spread is given. A reaction's rate is how fast an unreacted site is converted for good, if that were its only reaction. A product can fall back until its by-product leaves, or until a further step uses it up, which is assumed to take a second. Only the time that a site spends unreacted is counted, so a rate can exceed that step's. A reaction with no barrier, whose product lies below the bound molecule, is taken straight from the gas, with no wait as that molecule, so its rate is an upper limit. A layer's group that leaves as a molecule counts as lost only once it's in the gas. An H atom that splits off an arriving molecule on a metal is assumed not to return. The rate includes the wait for a molecule, so it can't exceed the collisions, and methods that all reach that limit may still differ on the barrier. Tunnelling, other conformers and a weakly bound molecule's free gliding are left out, so the spread isn't the whole error. These are single steps on an ideal face, and not rates of growth.", "celsius": [150, 250, 350], "pressures_Pa": {"precursor": 10, "inhibitor": 100}}, "surfaces": {"TiN(100)": {"is": "bare TiN(100)", "work_function_eV": {"r²SCAN+rVV10": 2.79}}, "SiO₂": {"is": "amorphous SiO₂ with 4.1 OH per nm²", "note": "This is one patch of 1.5 nm² of one glass, whose sites differ from each other and from other patches'. It has strained small rings, and hollows about 5 Å deep.", "its_form_here": "These are the values of another form of the surface, 0.02 eV below the prepared one in r²SCAN+rVV10, to which it relaxed once a molecule was taken off.", "slab's_band_edges_from_the_vacuum_eV": {"r²SCAN+rVV10": {"highest_filled": -7.92, "lowest_empty": -1.73}, "HSE06-D3(BJ)": {"highest_filled": -8.86, "lowest_empty": -1.55}}}}, "precursor_on_the_clean_surfaces": {"TiN(100)": {"cell": "1.16 nm², 104 atoms before the gas, 3×3 k-points and 540 eV", "whole_molecule": {"held_by": "2 bonds between its C and the face's Ti and 3 bonds between its O and the face's Ti", "shortest_distances_Å": {"its C to the face's Ti": 2.13, "its O to the face's Ti": 2.13}, "its_most_stretched_bond": "C–O, by 8%", "bader_charge_of_the_bound_molecule_e": -1.15, "binding_energy_eV": {"r²SCAN+rVV10": -1.53, "rev-vdW-DF2": -1.04, "optB88-vdW": -1.26, "spread": "0.49 eV (32%)"}, "vibrations": "calculated", "desorption": {"log10_prefactor_per_second_at_250_C": 19.3, "log10_rate_constant_per_second": {"r²SCAN+rVV10": [1.7, 5.1, 7.4], "rev-vdW-DF2": [7.6, 9.9, 11.4], "optB88-vdW": [5.0, 7.8, 9.6], "spread": [5.9, 4.8, 4.0]}}}, "fastest_reaction_by_r²SCAN+rVV10_at_250_C": {"equation": "Ru(tmm)(CO)₃ → Ru(tmm)(CO)₂* + CO*", "doubts": ["Some of these results are doubtful; see the notes after them."], "sort": "scission of its Ru–CO bond", "lengths_at_its_top_Å": {"Ru–C, parting": 2.74}, "bader_charge_of_the_gas's_atoms_at_its_end_e": -1.15, "reaction_energy_eV": {"r²SCAN+rVV10": -1.75, "rev-vdW-DF2": -1.32, "optB88-vdW": -1.57, "spread": "0.43 eV (25%)"}, "vibrations": "calculated", "log10_prefactor_per_second_at_250_C": 13.1, "notes_on_the_results": {"doubts": ["By r²SCAN+rVV10 at 250 °C its product mostly falls back, so its rate rests on the assumed further step, and would be higher if that is quicker, as when its parts move apart on the metal or one of them desorbs.", "Its reaction energy is that of a lower form of the product, to which no way was calculated."]}}, "other_reactions": [{"equation": "Ru(tmm)(CO)₃ → RuC₇H₆O₃*, with new covalent bonds", "r²SCAN+rVV10": {"reaction_energy_eV": -1.32}, "notes_on_the_results": {"doubts": ["At 250 °C its product mostly falls back."]}}, {"equation": "Ru(tmm)(CO)₃ → C₇H₅O₃Ru* + H*, by C–H scission, with the H going to the face's N", "r²SCAN+rVV10": {"reaction_energy_eV": 0.11}, "notes_on_the_results": {"doubts": ["At 250 °C its product mostly falls back."]}}]}, "SiO₂": {"cell": "1.45 nm², 101 atoms before the gas, 1×1 k-points and 540 eV", "whole_molecule": {"held_by": "1 hydrogen bond between its O and the face's H", "shortest_distances_Å": {"its O to the face's H": 2.04}, "bader_charge_of_the_bound_molecule_e": 0.04, "binding_energy_eV": {"r²SCAN+rVV10": -0.86, "rev-vdW-DF2": -0.73, "optB88-vdW": -1.06, "HSE06-D3(BJ)": -0.93, "ωB97M-V": -0.89, "spread": "0.33 eV (38%)"}, "vibrations": "calculated", "desorption": {"log10_prefactor_per_second_at_250_C": 17.6, "log10_rate_constant_per_second": {"r²SCAN+rVV10": [8.8, 10.5, 11.6], "rev-vdW-DF2": [10.3, 11.7, 12.7], "optB88-vdW": [6.3, 8.5, 9.9], "HSE06-D3(BJ)": [7.9, 9.8, 11.0], "ωB97M-V": [8.4, 10.2, 11.4], "spread": [4.0, 3.2, 2.8]}}}, "fastest_reaction_by_r²SCAN+rVV10_at_250_C": {"equation": "O–H* + Ru(tmm)(CO)₃ → O–Ru(CO)₃(tmm·H)*", "doubts": ["Some of these results are doubtful; see the notes after them."], "sort": "addition of the face's O–H to its tmm ligand and its Ru", "lengths_at_its_top_Å": {"O–H, parting": 1.51, "H–C, forming": 1.3, "Ru–O, forming": 3.41}, "bader_charge_of_the_gas's_atoms_at_its_end_e": 0.73, "reaction_energy_eV": {"r²SCAN+rVV10": -1.23, "rev-vdW-DF2": -1.05, "optB88-vdW": -1.39, "HSE06-D3(BJ)": -1.19, "ωB97M-V": -1.33, "spread": "0.34 eV (28%)"}, "vibrations": "calculated", "log10_prefactor_per_second_at_250_C": 12.0, "notes_on_the_results": {"doubts": ["By r²SCAN+rVV10 at 250 °C its product mostly falls back, so its rate rests on the assumed further step, and would be higher if that is quicker.", "Its reaction energy is that of a lower form of the product, to which no way was calculated."]}}, "other_reactions": [{"equation": "Ru(tmm)(CO)₃ → Ru(tmm)(CO)₂* + CO", "doubts": ["Some of these results are doubtful; see the notes after them."], "r²SCAN+rVV10": {"reaction_energy_with_the_by_product_in_the_gas_eV": 0.93}, "notes_on_the_results": {"doubts": ["Its saddle is very loose, or another motion's."]}}]}}, "inhibitor_on_the_clean_surfaces": {"TiN(100)": {"cell": "1.16 nm², 104 atoms before the gas, 3×3 k-points and 540 eV", "whole_molecule": {"held_by": "1 bond between its O and the face's Ti, 3 bonds between its C and the face's Ti and 1 hydrogen bond between its H and the face's N", "shortest_distances_Å": {"its O to the face's Ti": 2.12, "its C to the face's Ti": 2.33, "its H to the face's N": 1.84}, "its_most_stretched_bond": "C–C, by 7%", "bader_charge_of_the_bound_molecule_e": -1.15, "binding_energy_eV": {"r²SCAN+rVV10": -2.18, "rev-vdW-DF2": -1.68, "optB88-vdW": -1.86, "spread": "0.50 eV (23%)"}, "vibrations": "calculated", "desorption": {"log10_prefactor_per_second_at_250_C": 20.3, "log10_rate_constant_per_second": {"r²SCAN+rVV10": [-5.7, -0.7, 2.6], "rev-vdW-DF2": [0.3, 4.2, 6.7], "optB88-vdW": [-1.9, 2.4, 5.3], "spread": [6.0, 4.9, 4.1]}}}, "fastest_reaction_by_r²SCAN+rVV10_at_250_C": {"equation": "PhPO₃H₂ → C₆H₆O₃P* + H*, by O–H scission, with the H going to the face's N", "doubts": ["Some of these results are doubtful; see the notes after them."], "sort": "scission of its O–H bond at the face's N", "bader_charge_of_the_gas's_atoms_at_its_end_e": -0.48, "reaction_energy_eV": {"r²SCAN+rVV10": -3.08, "rev-vdW-DF2": -2.61, "optB88-vdW": -2.84, "spread": "0.47 eV (15%)"}, "vibrations": "calculated", "notes_on_the_results": {"doubts": ["No barrier was found on the path to its product, so its rate is an upper limit."]}}}, "SiO₂": {"cell": "1.45 nm², 101 atoms before the gas, 1×1 k-points and 540 eV", "whole_molecule": {"held_by": "2 hydrogen bonds between its O and the face's H and 1 hydrogen bond between its H and the face's O", "shortest_distances_Å": {"its O to the face's H": 1.65, "its H to the face's O": 1.83}, "bader_charge_of_the_bound_molecule_e": 0.06, "binding_energy_eV": {"r²SCAN+rVV10": -1.68, "rev-vdW-DF2": -1.58, "optB88-vdW": -1.89, "HSE06-D3(BJ)": -1.85, "ωB97M-V": -1.7, "spread": "0.31 eV (18%)"}, "vibrations": "calculated", "desorption": {"log10_prefactor_per_second_at_250_C": 19.8, "log10_rate_constant_per_second": {"r²SCAN+rVV10": [0.8, 4.5, 6.9], "rev-vdW-DF2": [2.1, 5.5, 7.8], "optB88-vdW": [-1.7, 2.5, 5.2], "HSE06-D3(BJ)": [-1.1, 2.9, 5.6], "ωB97M-V": [0.6, 4.3, 6.8], "spread": [3.8, 3.0, 2.6]}}}, "fastest_reaction_by_r²SCAN+rVV10_at_250_C": {"equation": "OH* + PhPO₃H₂ → C₆H₆O₃P* + H₂O", "sort": "condensation of its O–H with the face's O–H group", "lengths_at_its_top_Å": {"O–H, parting": 1.24, "Si–O, parting": 1.81, "H–O, forming": 1.17, "Si–O, forming": 1.78}, "reaction_energy_with_the_by_product_in_the_gas_eV": {"r²SCAN+rVV10": -0.62, "rev-vdW-DF2": -0.54, "optB88-vdW": -0.76, "HSE06-D3(BJ)": -0.76, "ωB97M-V": -0.68, "spread": "0.22 eV (35%)"}, "desorption_barrier_of_the_by_product_eV": {"r²SCAN+rVV10": 0.7, "rev-vdW-DF2": 0.63, "optB88-vdW": 0.66, "HSE06-D3(BJ)": 0.65, "ωB97M-V": 0.66, "spread": "0.07 eV (10%)"}, "vibrations": "calculated", "log10_prefactor_per_second_at_250_C": 12.4}, "other_reactions": [{"equation": "PhPO₃H₂ → C₆H₆O₃P* + H*, by O–H scission, opening one of the face's Si–O bonds", "doubts": ["Some of these results are doubtful; see the notes after them."], "r²SCAN+rVV10": {"reaction_energy_eV": -1.33}, "notes_on_the_results": {"doubts": ["At 250 °C its product mostly falls back.", "Its reaction energy is that of a lower form of the product, to which no way was calculated."]}}]}}, "inhibitor_layers": {"TiN(100)": {"form": "a layer of PC₆H₆O₃ from PhPO₃H₂, held by O–Ti bonds (PhPO₃H₂ → PC₆H₆O₃* + ½ H₂)", "doubts": ["Some of these results are doubtful; see the notes after them."], "molecules_in_the_cell": 8, "molecules_per_nm2": 4.5, "height_Å": 7.8, "bonds_to_the_face": {"O–Ti": {"for_each_molecule": 2.0, "mean_Å": 2.06}}, "share_of_the_face_hidden_from_above": 0.99, "widest_opening_from_above_Å": 0.8, "widest_opening_with_one_missing_Å": 1.4, "energy_of_adding_the_first_eV": {"r²SCAN+rVV10": -3.61, "rev-vdW-DF2": -3.14, "optB88-vdW": -3.41, "spread": "0.47 eV (13%)"}, "loss_by_heat": {"equation": "2 PC₆H₆O₃* → PC₆H₆O₂* + PC₆H₅O₃* + HO*", "doubts": ["An acid's layer on a metal may also decompose by C–H scission, which wasn't searched, and so may go far sooner than this.", "Some of these results are doubtful; see the notes after them."], "vibrations": "calculated and estimated", "notes_on_the_results": {"doubts": ["By r²SCAN+rVV10 at 250 °C its product mostly falls back, so its rate of crossing is an upper limit on its decomposing by this path.", "A stretch of its way has no located saddle, and a higher one may lie there.", "In 2 PC₆H₆O₃* → PC₆H₆O₂* + PC₆H₅O₃* + HO* nothing was followed to the gas. Its products lie where the path ended, which may be far above their lowest places. So the molecule may decompose nearly as fast as it crosses that top."]}}, "notes_on_the_results": {"doubts": ["The program warned of the cell with 7 molecules (density in vacuum).", "The program warned of the cell with 8 molecules (density in vacuum).", "The program warned of the cell with 9 molecules (density in vacuum).", "The program warned of the layer with a hole (density in vacuum)."]}}, "SiO₂": {"form": "a layer of PC₆H₆O₃ from PhPO₃H₂, held by O–Si bonds, in place of some of the face's OH (PhPO₃H₂ + OH* → PC₆H₆O₃* + H₂O)", "molecules_in_the_cell": 5, "molecules_per_nm2": 3.4, "height_Å": 4.3, "bonds_to_the_face": {"O–Si": {"for_each_molecule": 1.0, "mean_Å": 1.62}}, "hydrogen_bonds": {"the face's O–H to its O": {"for_each_molecule": 0.2, "mean_Å": 1.66}}, "share_of_the_face_hidden_from_above": 0.96, "widest_opening_from_above_Å": 1.3, "widest_opening_with_one_missing_Å": 2.3, "face's_protons_left_in_the_cell": {"O–H": 1}, "energy_of_adding_the_first_eV": {"r²SCAN+rVV10": -0.96, "rev-vdW-DF2": -0.91, "optB88-vdW": -1.02, "HSE06-D3(BJ)": -1.08, "ωB97M-V": -0.93, "spread": "0.17 eV (18%)"}, "loss_by_heat": {"equation": "C₆H₆O₃P* + H* → PhPO₃H₂", "doubts": ["Some of these results are doubtful; see the notes after them."], "note": "In r²SCAN+rVV10 its top is crossed far faster than this, and the rate is set by the escape of what leaves.", "reaction_energy_with_the_by_product_adsorbed_eV": {"r²SCAN+rVV10": 1.91, "rev-vdW-DF2": 1.59, "optB88-vdW": 1.67, "HSE06-D3(BJ)": 1.79, "ωB97M-V": 1.79, "spread": "0.32 eV (17%)"}, "vibrations": "estimated", "notes_on_the_results": {"doubts": ["Its saddle is very loose, or another motion's.", "The layer is crowded, in that its weakest molecule gains 0.4 eV less than a lone one in r²SCAN+rVV10. Any one molecule's loss can relieve that, so a fast loss may only thin the layer."]}}}}, "precursor_on_a_full_layer": {"TiN(100)": {"cell": "1.78 nm², with 288 atoms in the slab and its layer, 2×2 k-points and a cutoff of 540 eV", "not_searched": ["The clean face's reaction Ru(tmm)(CO)₃ → C₇H₅O₃Ru* + H*, by C–H scission, with the H going to the face's N wasn't searched here.", "The clean face's reaction Ru(tmm)(CO)₃ → RuC₇H₆O₃*, with new covalent bonds wasn't searched here."], "whole_molecule": {"held_by": "no bond or hydrogen bond, going by distances", "shortest_distances_Å": {"its C to an inhibitor's H": 2.64}, "height_of_its_Ru_above_the_undisturbed_layer's_highest_heavy_atom_Å": 3.3, "bader_charge_of_the_bound_molecule_e": 0.0, "binding_energy_eV": {"r²SCAN+rVV10": -0.41, "rev-vdW-DF2": -0.34, "optB88-vdW": -0.53, "spread": "0.19 eV (46%)"}, "vibrations": "estimated", "desorption": {"log10_rate_constant_per_second": {"r²SCAN+rVV10": ["at once", "at once", "at once"], "rev-vdW-DF2": ["at once", "at once", "at once"], "optB88-vdW": [12.6, "at once", "at once"]}}}}, "SiO₂": {"cell": "1.45 nm², with 171 atoms in the slab and its layer, 1×1 k-points and a cutoff of 540 eV", "doubts": ["Some of these results are doubtful; see the notes after them."], "whole_molecule": {"held_by": "no bond or hydrogen bond, going by distances", "shortest_distances_Å": {"its H to an inhibitor's H": 2.22}, "height_of_its_Ru_above_the_undisturbed_layer's_highest_heavy_atom_Å": 1.7, "bader_charge_of_the_bound_molecule_e": 0.0, "binding_energy_eV": {"r²SCAN+rVV10": -0.58, "rev-vdW-DF2": -0.5, "optB88-vdW": -0.74, "HSE06-D3(BJ)": -0.6, "ωB97M-V": -0.66, "spread": "0.24 eV (41%)"}, "vibrations": "estimated", "desorption": {"log10_prefactor_per_second_at_250_C": 17.6, "log10_rate_constant_per_second": {"r²SCAN+rVV10": [11.9, 13.0, "at once"], "rev-vdW-DF2": [12.9, "at once", "at once"], "optB88-vdW": [10.0, 11.5, 12.4], "HSE06-D3(BJ)": [11.7, 12.9, "at once"], "ωB97M-V": [11.1, 12.3, "at once"], "spread": [2.9, null, null]}}}, "fastest_reaction_by_r²SCAN+rVV10_at_250_C": {"equation": "[C₆H₆O₃P]* + Ru(tmm)(CO)₃ → [C₆H₆O₃P]Ru(tmm)(CO)₂* + CO, where the inhibitor's group is in square brackets", "doubts": ["Some of these results are doubtful; see the notes after them."], "sort": "an attack at a lone pair of the inhibitor's O", "lengths_at_its_top_Å": {"Ru–C, parting": 2.94, "Ru–O, forming": 2.94}, "reaction_energy_with_the_by_product_in_the_gas_eV": {"r²SCAN+rVV10": 1.12, "rev-vdW-DF2": 1.24, "optB88-vdW": 0.92, "HSE06-D3(BJ)": 1.05, "ωB97M-V": 0.72, "spread": "0.52 eV (46%)"}, "desorption_barrier_of_the_by_product_eV": {"r²SCAN+rVV10": 0.17, "rev-vdW-DF2": 0.15, "optB88-vdW": 0.23, "HSE06-D3(BJ)": 0.16, "ωB97M-V": 0.19, "spread": "0.08 eV (47%)"}, "vibrations": "estimated", "log10_prefactor_per_second_at_250_C": 13.1, "notes_on_the_results": {"doubts": ["Its saddle wasn't followed down to the reactants and the products."]}}, "notes_on_the_results": {"doubts": ["D3's coefficients for Ru switch near these structures, by a step of about 0.13 eV for each such atom, so HSE06-D3(BJ)'s values are less sure."]}}}, "precursor_on_a_layer_with_one_molecule_missing": {"TiN(100)": {"cell": "1.78 nm², with 272 atoms in the slab and its layer, 2×2 k-points and a cutoff of 540 eV", "not_searched": ["The clean face's reaction Ru(tmm)(CO)₃ → C₇H₅O₃Ru* + H*, by C–H scission, with the H going to the face's N wasn't searched here.", "The clean face's reaction Ru(tmm)(CO)₃ → RuC₇H₆O₃*, with new covalent bonds wasn't searched here."], "whole_molecule": {"held_by": "no bond or hydrogen bond, going by distances", "shortest_distances_Å": {"its C to an inhibitor's H": 2.61}, "height_of_its_Ru_above_the_undisturbed_layer's_highest_heavy_atom_Å": 1.8, "bader_charge_of_the_bound_molecule_e": -0.02, "binding_energy_eV": {"r²SCAN+rVV10": -0.6, "rev-vdW-DF2": -0.48, "optB88-vdW": -0.74, "spread": "0.26 eV (43%)"}, "vibrations": "estimated", "desorption": {"log10_prefactor_per_second_at_250_C": 17.6, "log10_rate_constant_per_second": {"r²SCAN+rVV10": [11.7, 12.9, "at once"], "rev-vdW-DF2": ["at once", "at once", "at once"], "optB88-vdW": [10.1, 11.5, 12.5]}}}, "other_reactions": [{"equation": "[C₆H₆O₃P]* + Ru(tmm)(CO)₃ → [C₆H₆O₃P]Ru(tmm)(CO)₂* + CO, where the inhibitor's group is in square brackets", "doubts": ["Its way in between the inhibitors wasn't followed all the way from the gas, and may have a higher point.", "Its by-product was started where a simple model of dispersion holds it well, so it may bind more strongly elsewhere on the surface."], "r²SCAN+rVV10": {"reaction_energy_with_the_by_product_in_the_gas_eV": 2.12}}]}, "SiO₂": {"cell": "1.45 nm², with 157 atoms in the slab and its layer, 1×1 k-points and a cutoff of 540 eV", "whole_molecule": {"held_by": "no bond or hydrogen bond, going by distances", "shortest_distances_Å": {"its H to an inhibitor's O": 2.25}, "height_of_its_Ru_above_the_undisturbed_layer's_highest_heavy_atom_Å": -0.2, "bader_charge_of_the_bound_molecule_e": 0.0, "binding_energy_eV": {"r²SCAN+rVV10": -0.81, "rev-vdW-DF2": -0.74, "optB88-vdW": -1.04, "HSE06-D3(BJ)": -0.87, "ωB97M-V": -0.88, "spread": "0.30 eV (37%)"}, "vibrations": "estimated", "desorption": {"log10_prefactor_per_second_at_250_C": 17.6, "log10_rate_constant_per_second": {"r²SCAN+rVV10": [9.2, 10.8, 11.9], "rev-vdW-DF2": [10.1, 11.5, 12.5], "optB88-vdW": [6.5, 8.6, 10.0], "HSE06-D3(BJ)": [8.5, 10.3, 11.4], "ωB97M-V": [8.4, 10.2, 11.4], "spread": [3.6, 2.9, 2.5]}}}, "fastest_reaction_by_r²SCAN+rVV10_at_250_C": {"equation": "[C₆H₆O₃P]* + Ru(tmm)(CO)₃ → [C₆H₆O₃P]Ru(tmm)(CO)₂* + CO, where the inhibitor's group is in square brackets", "doubts": ["Some of these results are doubtful; see the notes after them."], "sort": "an attack at a lone pair of the inhibitor's O", "lengths_at_its_top_Å": {"Ru–C, parting": 2.59, "Ru–O, forming": 2.58}, "reaction_energy_with_the_by_product_in_the_gas_eV": {"r²SCAN+rVV10": 0.55, "rev-vdW-DF2": 0.68, "optB88-vdW": 0.3, "HSE06-D3(BJ)": 0.5, "ωB97M-V": 0.22, "spread": "0.46 eV (84%)"}, "desorption_barrier_of_the_by_product_eV": {"r²SCAN+rVV10": 0.16, "rev-vdW-DF2": 0.14, "optB88-vdW": 0.22, "HSE06-D3(BJ)": 0.17, "ωB97M-V": 0.18, "spread": "0.08 eV (50%)"}, "vibrations": "calculated and estimated", "log10_prefactor_per_second_at_250_C": 13.2, "notes_on_the_results": {"doubts": ["Its saddle wasn't followed down to the reactants and the products."]}}, "other_reactions": [{"equation": "O–H* + Ru(tmm)(CO)₃ → O–Ru(CO)₃(tmm·H)*", "r²SCAN+rVV10": {"reaction_energy_eV": -0.03}, "notes_on_the_results": {"doubts": ["At 250 °C its product mostly falls back."]}}]}}, "comparison": {"about": "These are calculated steps on ideal slabs, and no forecast of whether or where a film grows, even where the methods agree. A rule that we built on such steps called 22 of 50 published cases of selective deposition rightly (44%), where always saying “no selectivity” gets 25. What follows comes from the same states as the rates above. The precursor's uptake is how often an empty site gains it for at least a second. Where the bound molecule stays that long, every collision is assumed to count, less any that a calculated saddle before that state turns back. Otherwise it's the collisions times the chance of its likeliest reaction that leaves its central atom there. It has a range where a product can fall back or carry that atom off, or where the whole molecule, if it ignored its neighbours, would fill most sites but leaves within a second, as the further step that uses that state up takes a second or no time. Where r²SCAN+rVV10 has a by-product leave within that second, its calculated exit is the further step, and gives no range. By our own criterion the inhibitor stays where a lone molecule takes the layer's form within 100 s at 100 Pa, and then can't return to the gas within a second. A form that loses an H to a metal, or an acidic one to a bare metallic nitride's N or a metal's adsorbed O (whose hop to the metal is assumed), stays instead unless it's over 0.2 eV uphill in free energy, with that H adsorbed or gone as H₂ at 0.1 Pa, and always where we lack the H's energy. The layer is then taken to be complete, unless heat removes one of its molecules, or takes one over the top of a scission on a metal (other than a β hydrogen's), within a second, which may only thin it, and the precursor then has no rate. Nor has it where a form that wouldn't last crosses such a top, or loses one of two fragments other than H, sooner than it returns to the gas. Otherwise, where no form stays the surface is taken to be clean, though a few molecules may still break there, and where only another form does, whose layer wasn't calculated, the precursor has no rate. A layer is full by our own cut-off on what a further molecule gains, and a missing molecule's site is as it was before the inhibitor came. Further bonds, cross-links and reactions of a molecule's leftover ligands are left out, and only a few sorts of loss were searched. A form that has given off a by-product is assumed not to return, though on a hydroxylated oxide it might, by taking a neighbouring OH's proton.", "the_inhibitor's_fate": {"TiN(100)": {"note": "These leave out a possible way of decomposing, which wasn't searched.", "r²SCAN+rVV10": ["stays", "stays", "stays"], "optB88-vdW": ["stays", "stays", "thins or decomposes"]}, "SiO₂": {"r²SCAN+rVV10": ["stays", "stays", "stays"], "rev-vdW-DF2": ["stays", "stays", "stays unless it decomposes"], "optB88-vdW": ["stays", "stays", "stays"], "HSE06-D3(BJ)": ["stays", "stays", "stays"], "ωB97M-V": ["stays", "stays", "stays"]}}, "log10_of_the_precursor's_uptake_on_TiN(100)_over_that_on_SiO₂": {"without the inhibitor": {"r²SCAN+rVV10": [7.6, "6.8 to 8.0", "3.2 to 9.5"], "rev-vdW-DF2": ["5.3 to 7.1", "2.6 to 7.3", "0.3 to 8.0"], "optB88-vdW": [4.2, "1.8 to 5.7", "-0.4 to 6.8"], "spread": [3.4, 5.0, 3.6]}}, "at_250_C": {"the inhibitor": "By r²SCAN+rVV10, on TiN(100) the inhibitor stays, and on SiO₂ it stays. On TiN(100) one more molecule would still lower the free energy, by about 0.4 eV, so a real layer may be denser, and may block better. On TiN(100) the layer may decompose far sooner than calculated, by a scission that wasn't searched. On TiN(100) no rate is given for the layer's loss by H₂. On SiO₂ no rate is given for the layer's loss by H₂.", "without the inhibitor": "By r²SCAN+rVV10, on TiN(100) the precursor is taken up by reacting (Ru(tmm)(CO)₃ → Ru(tmm)(CO)₂* + CO*), at about 10^3 s⁻¹, or at about 10^4 s⁻¹ if the product of another path (Ru(tmm)(CO)₃ → RuC₇H₆O₃*, with new covalent bonds), which can fall back, is used up at once. On SiO₂ the precursor is taken up by reacting (O–H* + Ru(tmm)(CO)₃ → O–Ru(CO)₃(tmm·H)*), at about 10^-4 s⁻¹. Its calculated uptake is at least tenfold faster on TiN(100) by all 3 methods."}}}